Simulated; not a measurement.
{"formula": "P3N5", "space_group": "C2/c", "property": "point defect", "of": {"defect": "S on N's site", "site": ["N", "4a", 0, 0, 0]}, "method": {"name": "r²SCAN supercell at one k-point, searched from several starting structures in PBEsol, corrected for its size, and set against HSE06's band edges", "program": "VASP 6.6.1, with our DFT code for the band edges and the permittivity, and pydefect 0.10.1 for the correction", "known_error": "Twenty donors' levels were 0.15 eV from measured ones on average, but the seven deeper than 0.1 eV were 0.4 off and the worst 1.4; formation energies were 0.5 eV off for Schottky and Frenkel pairs, nearly all in halides, and a like calculation of neutral oxygen vacancies was 0.8 eV off."}, "notes": ["The remaining notes are on the crystal's structure and ground state.", "A measured crystal that otherwise matches it is reported with a distortion to a lower symmetry, which the calculated one lacks.", "The gap in r²SCAN is typically 20 to 30% too narrow, by our tests."], "caution": "Some of these results are doubtful; see the notes after them.", "values": {"host_band_gap_eV": 5.06, "stable_charges": [1, -1, -3], "transition_levels": [{"charges": "+1/-1", "above_valence_band_eV": 2.97, "below_conduction_band_eV": 2.09}, {"charges": "-1/-3", "above_valence_band_eV": 3.31, "below_conduction_band_eV": 1.75}], "formation_energy_with_fermi_level_at_valence_band_top_eV": {"+1": -0.22, "0": 2.88, "-1": 5.72, "-2": 9.15, "-3": 12.34}, "formation_energy_with_fermi_level_in_mid_gap_eV": 2.31, "growth_for_these_energies": {"chemical_potentials_from_elements_at_0_K_eV": {"S": -0.39, "N": -0.68}, "in_equilibrium_with": ["elemental P", "solid P₄S₃ from the Materials Project"]}, "capture_of_a_carrier": {"charge_before": -1, "captures": "hole", "zero_phonon_line_eV": 2.83, "relaxation_energy_eV": 1.72, "mean_phonon_energy_meV": 50, "huang_rhys_factor": null, "classical_barrier_to_nonradiative_capture_eV": 0.18, "emission_peak_if_radiative_eV": 1.11, "emission_width_at_300_K_eV": 0.8}}, "structure": {"cell": {"a": 8.132, "b": 5.862, "c": 9.183, "beta": 115.73}, "sites": [["P", "4e", 0, 0.4825, 0.25], ["P", "8f", 0.134, 0.2041, 0.0551], ["N", "4a", 0, 0, 0], ["N", "8f", 0.1315, 0.3612, 0.1914], ["N", "8f", 0.1448, 0.3554, 0.9001]], "relaxed_in": "r²SCAN", "starting_structure": "a measured one from the Crystallography Open Database"}, "ground_state": {"method": "r²SCAN", "program": "our DFT code", "energy_above_hull_meV_per_atom": 0, "magnetic_order": "none"}, "notes_on_the_results": {"notes": ["Charges from +1 to −3 were calculated, in a supercell of 80 atoms whose images lie 9.7 Å apart. There, at one mean-value k-point, away from Γ, VASP relaxed 16 defect structures with PBEsol, and then, with r²SCAN, the best at each charge that the defect held. A relaxation stops, often at its first step in the second functional, once it is predicted to gain under 4 meV more in the first or 8 meV in the second, and that gain is counted. One that runs out of steps may have up to 50 meV left. The size correction (after Kumagai and Oba) uses a static permittivity of 7.7 to 8.7 by axis. Of three sites it is on the one that is lowest at a charge of +1, by 0.09 and 1.20 eV in PBEsol. Its other charges were started only there, and on another site its levels may differ. Of the five sites that N has, only three were calculated.", "Aligned by the mean electrostatic potential, HSE06's valence-band top lies 0.64 eV below r²SCAN's, and its conduction-band bottom 0.27 eV above r²SCAN's, whose gap is 4.14 eV with the supercell's settings. Unless it is said below, a deep level stays put while those edges move, so its depth changes by that edge's shift.", "The level (+1/−1) takes more than one electron at once (negative U), and there the charge 0 lies 0.14 eV higher. The level (−1/−3) takes more than one electron at once (negative U), and there the charge −2 lies 0.12 eV higher.", "At a charge of +1, it has 2 P at 2.03 to 2.06 Å, where N had 2 P at 1.55 Å, and lies 0.9 Å off the site. At a charge of −1, it has 2 P at 1.99 to 2.30 Å, where N had 2 P at 1.55 Å (of which 1 P is now 2.65 Å away), and lies 1.5 Å off the site, and one N atom has moved 0.9 Å away from the defect's site. At a charge of −3, it has 2 P at 2.11 to 2.14 Å, where N had 2 P at 1.55 Å (of which 1 P is now 2.77 Å away), and lies 1.9 Å off the site, and one P atom has moved 1.0 Å towards the defect's site.", "By these energies the crystal can't form from N₂ at 1000 K and 1 bar (−1.03 eV for N), so the growth that needs the least of that gas is taken, whether or not it is the best.", "At a charge of −1 the defect can capture a hole from the valence-band top, which frees 2.83 eV. The atoms then move, by 8.5 amu^½ Å in mass-weighted distance, and give 1.72 eV to phonons, so the emission peaks at 1.11 eV. Of that relaxation, 0.24 eV is the correction for the cell's size, mostly for the ions' polarisation beyond it. The motion and its forces are only those within the cell. By the forces that set off that motion, the phonons' mean energy is 50 meV, and so the Huang–Rhys factor is 35. That makes the band 0.69 eV wide at half its height in the cold, and 0.80 eV at 300 K. The two states' parabolas cross 0.18 eV up, which is the classical barrier to capture without light. Any error in HSE06's gap passes into these energies. This capture is at the level (0/−1), 2.83 eV above the valence-band top and 2.22 eV below the conduction-band bottom. That isn't among the levels above, since the state at a charge of 0 misses being stable by 0.14 eV where it comes nearest. In that state, with one unpaired electron and 86% of the atoms' spin on one P, one S and one N, it has 2 P at 2.02 to 2.18 Å, where N had 2 P at 1.55 Å, and lies 1.3 Å off the site. Stiff modes rule the phonons' mean energy, and far softer ones the atoms' motion, so that Huang–Rhys factor can't be trusted. In our tests in GaN, this method's emission peaks were 0.15 to 0.9 eV too low.", "At a charge of −3 at least one starting structure didn't settle, or rearranged the whole cell, and is left out.", "With the Fermi level less than 0.22 eV above the valence-band top, or less than 0.94 eV below the conduction-band bottom, its energy is below zero, so it would form until it had pushed the Fermi level back.", "Only the nearest neighbours are listed, so longer bonds may be left out. HSE06 often makes so wide a gap too narrow, by a few tenths of an eV or, in the widest, by over 2 eV, so levels may lie further from one edge or both than is given, and one just inside the true gap may be missed. The edges' error also passes into the formation energies of charged states, and of those with a shallow or localised carrier.", "The remaining notes are on the crystal's structure and ground state.", "The crystal's relaxation began in space group Cc with 16 atoms in the primitive cell, and ended within 0.03 Å of the higher symmetry of space group C2/c."]}, "run_times": {"this_property": ["Our DFT code, r²SCAN single point (16 atoms, 50 k-points): 17 s on 4 vCPUs (Intel Xeon).", "Our DFT code, r²SCAN single point (16 atoms, 192 k-points): 9 s on 16 vCPUs (AMD EPYC).", "Our DFT code, HSE06 single point with band energies (16 atoms, 30 k-points, bands at 2 k-points): 54 s on 16 vCPUs (AMD EPYC).", "Our DFT code, r²SCAN single point with band energies (16 atoms, 120 k-points, bands at 4 k-points): 15 s on 4 vCPUs (AMD EPYC).", "Our DFT code, r²SCAN DFPT Γ-point phonons, permittivity and Born charges with their ground state (16 atoms, 50 k-points, further k-points of its own for the field's response): 37 s on 16 vCPUs (AMD EPYC).", "pydefect, finite-size charge corrections, 20 runs: 2 to 3 s each on 4 vCPUs (AMD EPYC), summing to 52 s.", "Its runs, timed or not, include those on the perfect crystal, and any on an element, but not those behind its hull of competing phases."]}}